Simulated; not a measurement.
{"formula": "V2Cr3Si3", "space_group": "Ibam", "property": "altermagnetism and spin splitting", "method": {"name": "r²SCAN", "program": "The DFT code and BoltzTraP2 26.3.1", "known_error": "Its classing of a given order agreed with a second analysis for all 137 antiferromagnets in our tests, and r²SCAN overstated the largest splitting by 40% in the one metal that we set against photoemission (Yang et al., arXiv:2405.12575)."}, "notes": ["A mean splitting is over a k-mesh with points where symmetry allows no splitting, which in our tests made it typically 5% too low, and can hide most of a small one.", "The search can miss an order that alternates from cell to cell, which would be no altermagnet. In our tests on 166 altermagnets that such a search had put below all other sorts of order, a missed one cut that lead by over 25% in a quarter of them, and lay below the altermagnet in two.", "The remaining notes are on the crystal's structure and ground state.", "r²SCAN puts the magnetic metals Cr, Fe and Co too low in energy beside many of their compounds, so one that has been made can seem unstable, most of all where that element is among its competing phases.", "r²SCAN can give a metal moments that are too large, or that the real one lacks, and can choose the wrong order."], "caution": "The crystal's structure or ground state is in some doubt; see the notes after the results.", "values": {"is_altermagnet": true, "largest_spin_moment_within_a_sphere_μB": 2.25, "wave_type": "d", "mean_splitting_in_the_top_1_eV_of_filled_states_eV": 0.031, "mean_splitting_in_the_bottom_1_eV_of_empty_states_eV": 0.052, "largest_splitting_in_those_filled_states_eV": 0.231, "largest_spin_polarisation_of_a_current_percent": 7, "is_clearly_below_other_sorts_of_order": false, "best_other_order_less_best_altermagnet_meV_per_magnetic_atom": 0.6}, "structure": {"cell": {"a": 9.324, "b": 9.311, "c": 4.683}, "sites": [["V", "8j", 0.223, 0.4247, 0], ["Cr", "4a", 0, 0, 0.25], ["Cr", "8j", 0.0744, 0.7267, 0], ["Si", "4b", 0.5, 0, 0.25], ["Si", "8j", 0.1683, 0.1653, 0]], "relaxed_in": "r²SCAN", "starting_structure": "a calculated one from the Materials Project"}, "ground_state": {"method": "r²SCAN", "program": "dft", "energy_above_hull_meV_per_atom": 15, "magnetic_order": "antiferromagnetic"}, "notes_on_the_results": {"notes": ["In the calculated order, spins are opposed in all of the Cr1–Cr1 pairs at 2.34 Å and in all of the Cr2–V pairs at 2.64 Å. An element's sites are numbered as they come in the structure. The real crystal's pattern can be another.", "It is an altermagnet, of d-wave type. No translation or inversion takes one spin's atoms to the other's, but a glide reflection does. So the two spins' bands are split, with a sign that changes across two surfaces through Γ. Of the orders that were searched, the best that isn't an altermagnet lies within 4 meV per magnetic atom of it, which is too close to rank.", "The splittings leave out spin–orbit coupling, and are between each band and the same band of the other spin at its k-point. The largest splitting found in the top 1 eV of the filled states is 0.23 eV, between −0.51 and −0.28 eV from the Fermi level, at a point near k = (0.29, 0.29, 0). Bands are paired in order of energy, which understates a splitting where they cross. By BoltzTraP2, at 300 K and with one relaxation time for both spins, a current is polarised by up to 7%, one way along [1 1 0] and the other way along [1 −1 0]. Here k is in the reciprocal axes of the conventional cell.", "The remaining notes are on the crystal's structure and ground state.", "In its magnetic order, a distortion shifts atoms by up to 0.03 Å, which is averaged out in the structure that is given."]}, "run_times": {"this_property": ["BoltzTraP2, band interpolation and Boltzmann transport for one spin (16 atoms, 9 bands, 275 irreducible k-points): 4 s on 16 vCPUs (AMD EPYC)."]}}